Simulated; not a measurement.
{"formula": "Y5Pt2In", "space_group": "I4/mcm", "property": "plasma frequency and Fermi velocity", "method": {"name": "r²SCAN", "program": "The DFT code and BoltzTraP2 26.3.1", "known_error": "In our tests on 28 metals, its plasma frequencies missed the measured ones by 13% in the median and were mostly too high, most of all in the magnets Fe and FeSn, at 1.7 and 2.6 times the measured."}, "notes": ["BoltzTraP2 interpolated the bands from 851 irreducible k-points. The sums over the Fermi surface are at 300 K, without spin–orbit coupling. The plasma frequency is Drude's, unscreened. All electrons are taken to have one mean free path λ, which isn't calculated. Correlations that make electrons heavier are left out.", "These are the figures of the magnetic order that is given, and can change much with that order."], "caution": "The crystal's structure or ground state is in some doubt; see the notes after the results.", "structure": {"cell": {"a": 7.854, "c": 13.515}, "sites": [["Y", "4c", 0, 0, 0], ["Y", "16l", 0.1597, 0.6597, 0.1367], ["Pt", "8h", 0.3637, 0.8637, 0], ["In", "4a", 0, 0, 0.25]], "relaxed_in": "r²SCAN", "starting_structure": "a calculated one from the Alexandria database"}, "values": {"plasma_frequency_eV": 2.24, "rms_fermi_velocity_1e5_m_per_s": 2.32, "resistivity_times_mean_free_path_1e-16_ohm_m2": 25.0, "lowest_plasma_frequency_eV": 2.23, "highest_plasma_frequency_eV": 2.26, "resistivity_times_mean_free_path_along_best_axis_1e-16_ohm_m2": 24.8, "resistivity_times_mean_free_path_along_worst_axis_1e-16_ohm_m2": 25.1, "spin_polarisation_of_current_percent": -9}, "ground_state": {"method": "r²SCAN", "program": "dft", "energy_above_hull_meV_per_atom": 4, "magnetic_order": "ferromagnetic"}, "notes_on_the_results": {"notes": ["The plasma frequency is 2.23 eV in the ab plane and 2.26 along c, with a root mean square of 2.24.", "The resistivity times λ is 25.1 × 10⁻¹⁶ Ω m² in the ab plane and 24.8 along c, with a harmonic mean of 25.0.", "The mean plasma frequency is 1.51 eV for the majority spin and 1.66 eV for the minority spin, which add in squares. In these sums the two spins have 0.46 and 0.47 states per eV and atom, with root-mean-square velocities of 2.22 and 2.42 × 10⁵ m/s. With one relaxation time, the current's spin polarisation is 9%, in favour of the minority spin.", "The remaining notes are on the crystal's structure and ground state.", "DFT often gives a metal weak moments that the real one lacks, so this one's may not be real."]}, "run_times": {"this_property": ["r²SCAN single point with band energies, 10 runs (16 atoms, 245 k-points, spin-polarised): from 35 s (bands at 27 k-points) to 2.1 min (bands at 320 k-points) on 16 vCPUs (AMD EPYC), summing to 15 min.", "BoltzTraP2, band interpolation and Boltzmann transport, 5 runs (16 atoms): from 3 s (19 bands, 27 irreducible k-points) to 14 s (21 bands, 851 irreducible k-points) on 4 vCPUs (AMD EPYC), summing to 33 s.", "Together these used 4.2 vCPU-hours."]}}